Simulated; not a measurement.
{"fragment": "SiH2CH3", "formula": "SiCH5", "covered_by": "Si*, 12 in the cell, or 7.6 a nm²", "face": "IrSi(011)", "about": "Part of a network of reactions for the thermal atomic layer deposition of IrSi on itself. The slab was cut from the crystal at rev-vdW-DF2's lattice (a = 5.556, b = 3.295, c = 6.265 Å), and is 7.4 Å thick, with its lowest 50% of atoms held and Si outermost. In rev-vdW-DF2 it had the lowest surface energy, by only 1 to 3%, of 38 endings of 9 low-index faces that aren't polar, each in its smallest cell, at chemical potentials midway between those of the film's equilibria with its two neighbouring solids. In rev-vdW-DF2's tests of this slab with Cl, CO and an adatom, a finer k-mesh than the energies' moved an energy of adsorption by up to 0.03 eV (1.6%), and more held layers by 0.07 eV (4.1%), where the percentages are of those energies' mean size.", "method": "Plane-wave PAW DFT in our DFT code. rev-vdW-DF2 made the structures and vibrations, from starts that learned potentials proposed, and r²SCAN+rVV10, optB88-vdW and RPBE are single points on those structures. optB88-vdW is close kin to rev-vdW-DF2, so their agreement shows little. RPBE has no dispersion, so it binds large fragments too weakly, to the slab and to each other. A star marks what is adsorbed. Energies are electronic, with no zero-point energy unless they say so. PET-MAD ran with D3 dispersion. The slab is Ir48Si48, with its lowest 48 atoms held, in a cell of 1.57 nm² by 25 Å, with a dipole correction. Its k-mesh is 2×2 shifted for structures and 2×2 shifted for energies, which are extrapolated from a Gaussian smearing of 0.2 eV. Each energy had a search for lower electronic states. rev-vdW-DF2's also tested for a magnet, and the other methods have spin only where it found one. In a bond or a structure the slab's atoms are marked (s) and the layer's (l), and z is from the slab's highest atom under the layer alone. Atoms count as bonded within 1.22 times the sum of their covalent radii plus 0.1 Å, and hollows of different stacking aren't told apart. Wavenumbers are with the slab held still, so by the reduced mass the stretch of a bond to one of its atoms is too low, by up to about half where that atom is much the lighter. The layer is held still too, so the stretch of a heavy atom's bond to one of its light atoms can be several times too low. The layer serves as the surface. Its atoms stay near their places in the lowest arrangement found in which all touch the slab, and none of the slab's moves by over about 1.8 Å. Each energy is taken against that layer alone. Whatever the equation names is added to the whole layer. Whether such a layer would form, or last at a process's temperature, isn't tested here.", "the_layer_alone_in_rev-vdW-DF2": {"copies_by_their_bonds": {"Si to 2 Ir and 1 Si": 8, "Si to 2 Ir": 4}, "contacts_of_bonding_length_between_copies": {"Si–Si": 12}}, "known_errors": ["Against 9 binding energies of H, O and small molecules on Ru, Rh and Ir, derived from measurements, the mean absolute error was 0.33 eV (29% of the mean size) in rev-vdW-DF2, 0.49 (43%) in r²SCAN+rVV10, 0.33 (29%) in optB88-vdW and 0.29 (25%) in RPBE. In rev-vdW-DF2, all of them were too strong. RPBE's error is mostly that of NH₃ and two alkanes, which it binds too weakly or not at all. In rev-vdW-DF2, 7 differences between them of over 0.2 eV (0.61 on average) were 25% off, and 100% had the right sign. So rev-vdW-DF2 missed our pass mark (0.2 eV and 25%, with differences under 50% off and 85% right in sign). Trends between faces are barely tested. No measured case had a halogen, a precursor or a large ligand, or was on Mo or a compound.", "That check is of clean faces. Among spectators only two values were checked, water's binding among O on Ru and CO's barrier to burning among O on Rh (with 0.44 of a layer, against the measured 0.5), and the mean absolute error was 0.18 eV (20% of the mean size) in rev-vdW-DF2, 0.33 (37%) in r²SCAN+rVV10, 0.18 (21%) in optB88-vdW and 0.27 (30%) in RPBE. These are too few for a pass.", "A lower arrangement may exist. A fragment that is no step's reactant has seldom had such a start.", "Of 161 random states and tops on covered faces, a search twice as long from another seed found one lower by over 0.1 eV for 29 (18%), by 1.12 eV at most, and only a higher one for 25. It found one for 1 of the 2 that had none.", "In 14 random cases with no spin in the narrower cells, VASP's r²SCAN+rVV10 gave the saddles' heights over their two ends within 0.008 eV of this program's on average (1.0% of their mean size), and 0.04 eV at worst."], "search": "The learned potential PET-MAD relaxed 40 starts, and then 16 changes to the lowest. Another learned potential relaxed the lowest again, with more starts. DFT relaxed 5 of the proposed structures.", "reaction": "CH4(g) + SiH4(g) → SiH2CH3* + 1.5 H2(g)", "its_energy_eV": {"covered": {"rev-vdW-DF2": -0.54, "r²SCAN+rVV10": -0.67, "optB88-vdW": -0.58, "RPBE": 0.08, "range": "0.75 eV, 160% of their mean size (0.13 eV without RPBE)", "signs": "differ, but only by RPBE's"}, "clean": {"rev-vdW-DF2": -1.34, "r²SCAN+rVV10": -1.58, "optB88-vdW": -1.2, "RPBE": -0.58}}, "rise_from_the_clean_face_eV": {"rev-vdW-DF2": 0.79, "r²SCAN+rVV10": 0.91, "optB88-vdW": 0.61, "RPBE": 0.65, "range": "0.30 eV, 41% of their mean size (0.30 eV without RPBE)", "signs": "agree"}, "in_rev-vdW-DF2": {"bonded": "Si to 1 Si", "bonded_on_the_clean_face": "Si to 2 Ir; H to 1 Ir", "bonds_to_the_slab_Å": {"Si5–Si(l)": [2.36]}, "own_bonds_Å": {"C1–H2": 1.1, "C1–H3": 1.1, "C1–H4": 1.1, "C1–Si5": 1.88, "Si5–H6": 1.5, "Si5–H7": 1.5}, "bader_charge_e": 0.19, "bader_charges_e": {"C1": -0.72, "H2": 0.01, "H3": 0.02, "H4": 0.03, "Si5": 2.15, "H6": -0.65, "H7": -0.65}, "work_function_eV": {"the_layer_alone": 4.72, "with_it": 4.57}, "wavenumbers_cm-1": "62 71 86 143 163 277 420 580 648 687 830 855 907 1231 1396 1399 2110 2138 2931 3003 3018", "structure_Å": "C1 0.00 0.00 3.38; H2 -1.04 0.06 3.01; H3 0.61 0.73 2.82; H4 0.00 0.29 4.44; Si5 0.64 -1.76 3.22; H6 2.02 -1.93 3.76; H7 -0.27 -2.67 4.00; Si(l) 0.52 -2.67 1.04"}, "run_times": ["a search for a fragment's layers with the learned potential PET-MAD (132 atoms): 5,184 s on 16 vCPUs (AMD EPYC).", "anneals by molecular dynamics, and relaxations with a learned potential, and not DFT (108 atoms): 85 s on one shared H100.", "relaxations with a learned potential, and not DFT, 2 runs (108 to 115 atoms): 2 to 8 s each on one shared H100.", "rev-vdW-DF2 relaxation of a slab in our DFT code, 10 runs (108 to 115 atoms): 117 to 336 s each on 16 vCPUs (AMD EPYC, Intel Xeon).", "rev-vdW-DF2 single point on a slab in our DFT code, with a search for lower electronic states, 4 runs (108 to 115 atoms): 108 to 373 s each on 16 vCPUs (AMD EPYC, Intel Xeon).", "a search for a fragment's poses with the learned potential PET-MAD (115 atoms): 322 s on 16 vCPUs (Intel Xeon).", "r²SCAN+rVV10 single point on a slab in our DFT code, with a search for lower electronic states, 2 runs (108 to 115 atoms): 137 to 234 s each on 16 vCPUs (AMD EPYC, Intel Xeon).", "optB88-vdW single point on a slab in our DFT code, with a search for lower electronic states, 2 runs (108 to 115 atoms): 44 to 67 s each on 16 vCPUs (AMD EPYC, Intel Xeon).", "RPBE single point on a slab in our DFT code, with a search for lower electronic states, 2 runs (108 to 115 atoms): 56 to 75 s each on 16 vCPUs (AMD EPYC, Intel Xeon).", "rev-vdW-DF2 force constants of an adsorbate by finite differences in our DFT code, 2 runs (115 atoms): 366 to 529 s each on 16 vCPUs (AMD EPYC)."]}